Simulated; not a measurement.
{"formula": "Ir4Zn3Ga", "space_group": "I4/mmm", "property": "Bader charges", "method": {"name": "r²SCAN, with Bader's analysis of the density", "program": "our DFT code", "known_error": "In our tests on over 100 crystals, our DFT code's and VASP's mean charges of an element differed by 0.01 e in the median, and by about 0.3 e at most, in perchlorates, where our DFT code's match a calculation with all the electrons."}, "notes": ["A Bader charge is not an oxidation state: in a salt it's usually smaller, and in an alloy it also counts how the atoms share the space.", "Our own script averages the atoms' charges, and gives any maximum of the density on a bond between two like atoms of a non-metal or metalloid to those atoms.", "Electrons between the atoms, as in an electride, count as an atom's unless the density has a maximum there.", "The values leave out spin–orbit coupling."], "values": {"mean_charges_e": {"Ir": -0.69, "Zn": 0.63, "Ga": 0.87}, "mean_basin_volumes_Å3": {"Ir": 17.6, "Zn": 9.5, "Ga": 9.7}}, "structure": {"cell": {"a": 4.251, "c": 12.018}, "sites": [["Ir", "8g", 0, 0.5, 0.1241], ["Zn", "2a", 0, 0, 0], ["Zn", "4e", 0, 0, 0.2483], ["Ga", "2b", 0, 0, 0.5]], "relaxed_in": "r²SCAN", "starting_structure": "a calculated one from the Alexandria database"}, "ground_state": {"method": "r²SCAN", "program": "our DFT code", "energy_above_hull_meV_per_atom": 24, "magnetic_order": "none"}, "notes_on_the_results": {"notes": ["The remaining notes are on the crystal's structure and ground state.", "Spin–orbit coupling takes the ground state's density of states at the Fermi level from 0.36 to 0.44 per eV per atom."]}, "run_times": {"this_property": ["Our DFT code, r²SCAN single point with Bader charges (8 atoms, 800 k-points): 23 s on 4 vCPUs (AMD EPYC)."]}}